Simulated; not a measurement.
{"formula": "SrAg2(CO3)2", "space_group": "P-3", "property": "refractive index and optical absorption", "method": {"name": "r²SCAN+rVV10 by independent particles, moved to HSE06's gap, without excitons, local fields, phonons or spin–orbit coupling", "program": "dft", "known_error": "In our tests on 54 crystals with direct gaps over 1.2 eV, it missed the refractive index measured below the gap by 3% on average, while Abbe numbers were about a quarter too high, and absorption near the edge was often only half the measured."}, "notes": ["Local fields, which are strong in a molecule or a molecular ion, would lower the index most along its bonds, and can halve the birefringence, though they hardly changed a carbonate's.", "The remaining notes are on the crystal's structure and ground state.", "r²SCAN+rVV10 puts Cu's and Ag's filled d levels too high, so such a compound's gap is typically 0.8 to 1.5 eV too narrow, and can close."], "values": {"refractive_index_at_long_wavelengths": 1.73, "electronic_permittivity": 2.99, "refractive_index_at_589_nm": 1.75, "refractive_index_at_589_nm_by_polarisation": {"across c": 1.79, "along c": 1.67}, "birefringence_at_long_wavelengths": 0.119, "birefringence_at_589_nm": 0.126, "abbe_number": 47, "onset_of_direct_absorption_at_1_per_μm_eV": 4.81, "onset_above_band_gap_eV": 0.8, "onset_of_direct_absorption_at_10_per_μm_eV": 6.49, "direct_absorption_at_589_nm_per_μm": 0, "efficiency_of_an_ideal_solar_cell_0.5_μm_thick_by_direct_absorption_percent": 0.0}, "structure": {"cell": {"a": 5.446, "c": 5.938}, "sites": [["Ag", "2d", "1/3", "2/3", 0.2873], ["Sr", "1a", 0, 0, 0], ["C", "2d", "1/3", "2/3", 0.7571], ["O", "6g", 0.118, 0.4136, 0.7572]], "relaxed_in": "r²SCAN+rVV10", "starting_structure": "a calculated one from the Alexandria database"}, "ground_state": {"method": "r²SCAN+rVV10", "program": "dft", "energy_above_hull_meV_per_atom": 102, "magnetic_order": "none"}, "notes_on_the_results": {"notes": ["Every transition is moved up by 1.43 eV, which makes the least direct gap 4.80 eV, as in HSE06. The band gap in HSE06 is 4.01 eV, and without phonons nothing is absorbed between the two.", "The transition across r²SCAN+rVV10's least direct gap, at Γ, is weak: its Kane energy 2|p|²/m is 0.57 eV, as a mean over polarisations (0.86 across c and 0.00 along c). That is summed over the 2 transitions within about 0.03 eV of the lowest. The first transition at that point whose mean Kane energy is 1 eV or more lies 2.43 eV higher.", "Some polarisation reaches 1 per μm at 4.80 eV, and at 5.33 eV all of them do, a spread of 0.52 eV. By axis, it is first reached at 4.80 eV across c and 5.33 eV along c.", "Up to 12 eV, the mean ε₂, smoothed, has peaks of 3.8 at 8.5 eV and 4.2 at 9.4 eV.", "The onsets share the error of HSE06's gap. In our tests on crystals other than halides to which it gave 4 to 6 eV, HSE06 missed 14 measured band gaps by 0.4 eV on average, nearly always too narrow, and 28 edges of absorption by as much, either way."]}, "run_times": {"this_property": ["HSE06 single point (11 atoms, 72 k-points): 16 s on 16 vCPUs (AMD EPYC).", "r²SCAN+rVV10 single point with independent-particle optics, 2 runs (11 atoms, 5×5×5 k-mesh): 15 s (1 k-point for the optics, 23 empty bands) and 5.8 min (39 empty bands) on 4 vCPUs (AMD EPYC).", "Together these used 28 vCPU-minutes."]}}